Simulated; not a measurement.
{"formula": "Sr2NiZn3", "space_group": "Pmm2", "property": "Bader charges", "method": {"name": "r²SCAN, with Bader's analysis of the density", "program": "our DFT code", "known_error": "In our tests on over 100 crystals, our DFT code's and VASP's mean charges of an element differed by 0.01 e in the median, and by about 0.3 e at most, in perchlorates, where our DFT code's match a calculation with all the electrons."}, "notes": ["Sites are numbered by element in the order of the structure's list, and are given only where an element's atoms differ by 0.05 e or more.", "A Bader charge is not an oxidation state: in a salt it's usually smaller, and in an alloy it also counts how the atoms share the space.", "Our own script averages the atoms' charges, and gives any maximum of the density on a bond between two like atoms of a non-metal or metalloid to those atoms.", "Electrons between the atoms, as in an electride, count as an atom's unless the density has a maximum there."], "structure": {"cell": {"a": 4.434, "b": 4.318, "c": 7.459}, "sites": [["Sr", "1a", 0, 0, 0], ["Sr", "1b", 0, 0.5, 0.4781], ["Ni", "1c", 0.5, 0, 0.3156], ["Zn", "1c", 0.5, 0, 0.6377], ["Zn", "1d", 0.5, 0.5, 0.167], ["Zn", "1d", 0.5, 0.5, 0.8208]], "relaxed_in": "r²SCAN", "starting_structure": "a calculated one from the Alexandria database"}, "values": {"mean_charges_e": {"Sr": 1.33, "Ni": -0.88, "Zn": -0.6}, "charges_of_unlike_sites_e": {"Zn1": -0.55, "Zn2": -0.58, "Zn3": -0.66}, "mean_basin_volumes_Å3": {"Sr": 20.6, "Ni": 24.4, "Zn": 25.7}}, "ground_state": {"method": "r²SCAN", "program": "our DFT code", "energy_above_hull_meV_per_atom": 59, "magnetic_order": "none"}, "run_times": {"this_property": ["Our DFT code, r²SCAN single point with Bader charges (6 atoms, 630 k-points): 33 s on 4 vCPUs (AMD EPYC)."]}}